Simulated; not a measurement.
{"formula": "PuMgRuRh", "space_group": "F-43m", "property": "Bader charges", "method": {"name": "r²SCAN, with Bader's analysis of the density", "program": "our DFT code", "known_error": "In our tests on over 100 crystals, our DFT code's and VASP's mean charges of an element differed by 0.01 e in the median, and by about 0.3 e at most, in perchlorates, where our DFT code's match a calculation with all the electrons."}, "notes": ["A Bader charge is not an oxidation state: in a salt it's usually smaller, and in an alloy it also counts how the atoms share the space.", "Our own script averages the atoms' charges, and gives any maximum of the density on a bond between two like atoms of a non-metal or metalloid to those atoms.", "Electrons between the atoms, as in an electride, count as an atom's unless the density has a maximum there.", "The values leave out spin–orbit coupling.", "The remaining notes are on the crystal's structure and ground state.", "A partly filled 5f shell has several states in r²SCAN, and a calculation can end in one that is up to 0.1 eV per atom above the lowest, with another gap and another ranking of the magnetic orders. In our tests, r²SCAN's volumes for metals with moments on plutonium ran from 6% too small to 10% too large.", "The ground state's moments on plutonium are the spins alone, without the orbital moments that spin–orbit coupling brings. The real moments on plutonium, and their order, may be quite different, and in many such metals they vanish.", "DFT can miss strong correlation in the 5f bands of plutonium, so the real states at the Fermi level may be quite different.", "r²SCAN can give a metal moments that are too large, or that the real one lacks, and can choose the wrong order."], "values": {"mean_charges_e": {"Pu": 1.01, "Mg": 1.56, "Ru": -1.25, "Rh": -1.33}, "mean_basin_volumes_Å3": {"Pu": 18.7, "Mg": 5.5, "Ru": 22.5, "Rh": 22.2}}, "structure": {"cell": {"a": 6.507}, "sites": [["Pu", "4a", 0, 0, 0], ["Mg", "4b", 0.5, 0.5, 0.5], ["Ru", "4c", 0.25, 0.25, 0.25], ["Rh", "4d", 0.75, 0.75, 0.75]], "relaxed_in": "r²SCAN", "starting_structure": "a calculated one from the Alexandria database"}, "ground_state": {"method": "r²SCAN", "program": "our DFT code", "energy_above_hull_meV_per_atom": 49, "magnetic_order": "ferromagnetic"}, "run_times": {"this_property": ["Our DFT code, r²SCAN single point with Bader charges (4 atoms, 15×15×15 k-mesh, spin-polarised): 1.9 min on 4 vCPUs (Intel Xeon)."]}}